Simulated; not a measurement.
{"solid": "Mo5Si3", "about": "A crystal that was tested as a rival to conductors in their atomic layer deposition. It may be unstable, or no solid at these temperatures. It was relaxed from a database's structure, with no shaking. No other forms were searched, so this needn't be the lowest or the usual one.", "method": "Plane-wave PAW DFT, with no Hubbard U or spin–orbit coupling. rev-vdW-DF2 made the structures, and the other functionals are single points on those. Each energy had a search for lower electronic states, and is extrapolated to no smearing. optB88-vdW is close kin to rev-vdW-DF2, so their agreement shows little, and RPBE has no dispersion, which leaves layered and molecular crystals strained or unbound. Every functional's thermal terms come from rev-vdW-DF2's harmonic phonons (by phonopy), at a fixed volume, with no electronic, magnetic or configurational entropy. Melting, sublimation and other changes of phase are ignored.", "lab_check": "Against 26 measured enthalpies of formation of silicides and aluminides, the mean absolute error was 0.032 eV an atom (5.9% of the mean size) in rev-vdW-DF2, 0.046 (8.6%) in r²SCAN+rVV10, 0.049 (9.1%) in optB88-vdW and 0.026 (4.8%) in RPBE. In rev-vdW-DF2, 226 differences between them of over 0.1 eV an atom (0.29 on average) were 15% off, and 100% had the right sign. So rev-vdW-DF2 met our pass mark (0.07 eV an atom and 15%, with differences under 50% off and 85% right in sign). Other solids weren't checked.", "formation_in_eV_an_atom": {"from": "solid Mo and solid Si", "static_energy": {"rev-vdW-DF2": -0.368, "r²SCAN+rVV10": -0.412, "optB88-vdW": -0.301, "RPBE": -0.385}, "agreement_on_that": "The methods agree on the sign, and range over 0.11 eV an atom, or 30% of their mean.", "enthalpy_at_298_K": {"rev-vdW-DF2": -0.368, "r²SCAN+rVV10": -0.413, "optB88-vdW": -0.302, "RPBE": -0.385}, "free_energy_at_200_°C": {"rev-vdW-DF2": -0.369, "r²SCAN+rVV10": -0.413, "optB88-vdW": -0.302, "RPBE": -0.386}, "free_energy_at_300_°C": {"rev-vdW-DF2": -0.369, "r²SCAN+rVV10": -0.414, "optB88-vdW": -0.302, "RPBE": -0.386}, "free_energy_at_400_°C": {"rev-vdW-DF2": -0.369, "r²SCAN+rVV10": -0.414, "optB88-vdW": -0.302, "RPBE": -0.386}}, "in_rev-vdW-DF2": {"space_group": "I4/mcm (140)", "volume_in_Å³_an_atom": 14.31, "shortest_distances_in_Å": {"Mo–Mo": 2.452, "Mo–Si": 2.533, "Si–Si": 2.452}, "structure": {"cell": {"a_Å": 7.258, "b_Å": 7.258, "c_Å": 7.258, "alpha": 96.555, "beta": 96.555, "gamma": 140.505}, "fractional_positions": "Si 0.8326 0.6674 0.5000; Si 0.3326 0.8326 0.1653; Si 0.6674 0.1674 0.8347; Si 0.1674 0.3326 0.5000; Si 0.7500 0.7500 0.0000; Si 0.2500 0.2500 0.0000; Mo 0.9233 0.2245 0.1478; Mo 0.0767 0.7755 0.8522; Mo 0.2245 0.0767 0.3012; Mo 0.7755 0.9233 0.6988; Mo 0.2755 0.5767 0.8522; Mo 0.4233 0.2755 0.6988; Mo 0.5767 0.7245 0.3012; Mo 0.7245 0.4233 0.1478; Mo 0.2500 0.7500 0.5000; Mo 0.7500 0.2500 0.5000"}, "phonons": {"atoms_in_the_supercell": 48, "highest_in_cm⁻¹_with_no_LO–TO_splitting": 466, "zero_point_energy_in_eV_an_atom": 0.044, "entropy_at_298_K_in_J/K_a_mole_of_formula_units": 203.2}}, "run_times": ["rev-vdW-DF2 relaxation of a crystal (16 atoms): 11 s on 16 vCPUs (AMD EPYC).", "rev-vdW-DF2 single point, with a search for lower electronic states (16 atoms): 33 s on 16 vCPUs (AMD EPYC).", "r²SCAN+rVV10 single point, with a search for lower electronic states (16 atoms): 67 s on 16 vCPUs (AMD EPYC).", "optB88-vdW single point, with a search for lower electronic states (16 atoms): 30 s on 16 vCPUs (AMD EPYC).", "RPBE single point, with a search for lower electronic states (16 atoms): 20 s on 16 vCPUs (AMD EPYC).", "rev-vdW-DF2 forces for phonopy's finite displacements, in the DFT code (48 atoms): 97 s on 16 vCPUs (AMD EPYC)."]}